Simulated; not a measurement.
{"formula": "C2H8N4O4Se", "space_group": "P-1", "property": "effective masses", "method": {"name": "r²SCAN+rVV10 without spin–orbit coupling or phonons, as the bare bands' conductivity masses, averaged over each edge's carriers at 300 K", "program": "The DFT code and BoltzTraP2 26.3.1"}, "notes": ["A carrier's mass is the harmonic mean over directions.", "The distance to the next band is the least at one k-point, among the states within 0.1 eV of the edge.", "Coordinates of k are in the reciprocal axes of the conventional cell.", "The remaining notes are on the crystal's structure and ground state.", "In a crystal of molecules, the gap in r²SCAN+rVV10 was typically 35 to 45% narrower than by G₀W₀ in our tests."], "values": {"electron_mass_mₑ": 3.4, "electron_masses_by_direction_mₑ": {"at 7° from [110]": 1.6, "at 3° from [1−10]": 5.7, "at 3° from the normal to the ab plane": 9.8}, "electron_density_of_states_mass_mₑ": 4.9, "effective_density_of_conduction_states_at_300_K_per_cm3": 2.7e+20, "conduction_bottom_at": "near k = (0.44, 0.04, 0.13)", "distance_to_the_next_conduction_band_eV": 0.09, "hole_mass_mₑ": 3.6, "hole_masses_by_direction_mₑ": {"at 7° from b": 1.5, "at 15° from the normal to the ab plane": 8.6, "at 15° from the normal to the bc plane": 34}, "hole_density_of_states_mass_mₑ": 5.3, "effective_density_of_valence_states_at_300_K_per_cm3": 3e+20, "valence_top_at": "zone-boundary point k = (0, 0.5, 0.5)", "distance_to_the_next_valence_band_eV": 0.37}, "structure": {"cell": {"a": 6.687, "b": 7.603, "c": 8.024, "alpha": 65.36, "beta": 80.52, "gamma": 71.7}, "sites": [["C", "2i", 0.0351, 0.4467, 0.3062], ["C", "2i", 0.2218, 0.7299, 0.5057], ["H", "2i", 0.0536, 0.3229, 0.9461], ["H", "2i", 0.0573, 0.1592, 0.6138], ["H", "2i", 0.1439, 0.9614, 0.2638], ["H", "2i", 0.1993, 0.6307, 0.1287], ["H", "2i", 0.2798, 0.496, 0.7534], ["H", "2i", 0.3053, 0.0469, 0.934], ["H", "2i", 0.4781, 0.8246, 0.371], ["H", "2i", 0.5265, 0.6434, 0.5879], ["O", "2i", 0.1727, 0.3524, 0.4213], ["O", "2i", 0.2662, 0.138, 0.0918], ["O", "2i", 0.3245, 0.9926, 0.8356], ["O", "2i", 0.4839, 0.6448, 0.1182], ["N", "2i", 0.0654, 0.5877, 0.1427], ["N", "2i", 0.0911, 0.854, 0.3737], ["N", "2i", 0.1615, 0.5915, 0.663], ["N", "2i", 0.4194, 0.7386, 0.4914], ["Se", "2i", 0.46, 0.2315, 0.1028]], "relaxed_in": "r²SCAN+rVV10", "starting_structure": "a measured one from the Crystallography Open Database"}, "ground_state": {"method": "r²SCAN+rVV10", "program": "dft", "energy_above_hull_meV_per_atom": 121, "magnetic_order": "none"}, "notes_on_the_results": {"notes": ["The remaining notes are on the crystal's structure and ground state.", "Its volume ends 6% smaller than in the measured structure from which it began. The calculation leaves out thermal and zero-point expansion."], "on_the_method": {"known_error": "We have no test on crystals of molecules or on bands as narrow as its electrons' and holes', whose masses depend strongly on the functional, and whose real carriers often hop as small polarons."}}, "run_times": {"this_property": ["r²SCAN+rVV10 single point with band energies, 6 runs (38 atoms, 36 k-points): from 7 s (bands at 1 k-point) to 23 s (bands at 287 k-points) on 16 vCPUs (AMD EPYC), summing to 96 s.", "BoltzTraP2, band interpolation and Boltzmann transport (38 atoms, 5 bands, 592 irreducible k-points): 6 s on 4 vCPUs (Intel Xeon).", "Together these used 26 vCPU-minutes."]}}